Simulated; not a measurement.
{"formula": "Sr2Pd3P3", "space_group": "Immm", "property": "plasma frequency and Fermi velocity", "method": {"name": "r²SCAN", "program": "The DFT code and BoltzTraP2 26.3.1", "known_error": "In our tests on 28 metals, its plasma frequencies missed the measured ones by 13% in the median and were mostly too high, most of all in the magnets Fe and FeSn, at 1.7 and 2.6 times the measured."}, "notes": ["BoltzTraP2 interpolated the bands from 2403 irreducible k-points. The sums over the Fermi surface are at 300 K, without spin–orbit coupling. The plasma frequency is Drude's, unscreened. All electrons are taken to have one mean free path λ, which isn't calculated. Correlations that make electrons heavier are left out.", "The remaining notes are on the crystal's structure and ground state.", "A measured crystal that otherwise matches it is reported with a distortion to a lower symmetry, which the calculated one lacks."], "values": {"plasma_frequency_eV": 3.09, "rms_fermi_velocity_1e5_m_per_s": 5.22, "resistivity_times_mean_free_path_1e-16_ohm_m2": 28.2, "lowest_plasma_frequency_eV": 1.86, "highest_plasma_frequency_eV": 3.7, "resistivity_times_mean_free_path_along_best_axis_1e-16_ohm_m2": 21.0, "resistivity_times_mean_free_path_along_worst_axis_1e-16_ohm_m2": 67.5}, "structure": {"cell": {"a": 4.201, "b": 4.242, "c": 34.35}, "sites": [["Sr", "4i", 0, 0, 0.1775], ["Sr", "4j", 0.5, 0, 0.0727], ["Pd", "2a", 0, 0, 0], ["Pd", "2c", 0.5, 0.5, 0], ["Pd", "4j", 0.5, 0, 0.2507], ["Pd", "4j", 0.5, 0, 0.3899], ["P", "4i", 0, 0, 0.2887], ["P", "4i", 0, 0, 0.3544], ["P", "4j", 0.5, 0, 0.46]], "relaxed_in": "r²SCAN", "starting_structure": "a measured one from the Crystallography Open Database"}, "ground_state": {"method": "r²SCAN", "program": "dft", "energy_above_hull_meV_per_atom": 0, "magnetic_order": "none"}, "notes_on_the_results": {"notes": ["The plasma frequency is 3.70 eV along a, 3.39 along b and 1.86 along c, with a root mean square of 3.09. On their own k-mesh, these sums have 0.26 states per eV and atom at the Fermi level.", "The resistivity times λ is 21.0 × 10⁻¹⁶ Ω m² along a, 22.8 along b and 67.5 along c, with a harmonic mean of 28.2.", "The remaining notes are on the crystal's structure and ground state.", "The crystal's relaxation began in space group Pmmm with 32 atoms in the primitive cell, and ended within 0.03 Å of the higher symmetry of space group Immm."]}, "run_times": {"this_property": ["r²SCAN single point with band energies, 11 runs (16 atoms, 160 k-points): from 14 s (bands at 57 k-points) to 57 s (bands at 801 k-points) on 16 vCPUs, summing to 7.2 min.", "BoltzTraP2, band interpolation and Boltzmann transport, 5 runs (16 atoms, 7 bands): from 3 s (57 irreducible k-points) to 35 s (2,403 irreducible k-points) on 4 vCPUs (AMD EPYC), summing to 51 s.", "Together these used 2.0 vCPU-hours."]}}